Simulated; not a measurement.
{"formula": "Zr2Pt2GaBi", "space_group": "I-42d", "property": "point defect", "of": {"defect": "N on Bi's site"}, "method": {"name": "HSE06 supercell at one k-point, with the atoms held where r²SCAN left them after a search in PBEsol, and corrected for its size", "program": "VASP 6.6.1, with our DFT code for the band gap and the permittivities, our DFT code for the step to the valence-band top, and pydefect 0.10.1 for the correction", "known_error": "This sort of defect wasn't checked systematically, but donors' levels deeper than 0.1 eV were 0.3 eV from measured ones on average, and anion vacancies' 0.5 eV. Any check of this hybrid's levels against measurement, here or in the notes, used r²SCAN's step from the supercell's highest filled level to the valence-band top. None was repeated with the hybrid's own step, which is used here. That step is calculated in our DFT code, and is taken to be the same in VASP."}, "notes": ["An electron that might trap itself beside it wasn't sought. Only the nearest neighbours are listed, so longer bonds may be left out.", "The remaining notes are on the crystal's structure and ground state.", "In an intermetallic compound, boride, carbide or silicide of a transition metal, the gap in r²SCAN can be too wide as well as too narrow.", "With spin–orbit coupling a gap in r²SCAN is usually too narrow, so it needn't be nearer the real one than the gap without."], "caution": "Some of these results are doubtful; see the notes after them.", "structure": {"cell": {"a": 6.359, "c": 12.672}, "sites": [["Zr", "8c", 0, 0, 0.2442], ["Pt", "8d", 0.2343, 0.25, 0.125], ["Ga", "4a", 0, 0, 0], ["Bi", "4b", 0, 0, 0.5]], "relaxed_in": "r²SCAN", "starting_structure": "a calculated one from the Open Quantum Materials Database"}, "values": {"host_band_gap_eV": 1.25, "stable_charges": [0, -1, -2, -3, -4], "transition_levels": [{"charges": "0/-1", "above_valence_band_eV": null, "below_conduction_band_eV": null}, {"charges": "-1/-2", "above_valence_band_eV": null, "below_conduction_band_eV": null}, {"charges": "-2/-3", "above_valence_band_eV": 0.9, "below_conduction_band_eV": 0.35}, {"charges": "-3/-4", "above_valence_band_eV": 1.14, "below_conduction_band_eV": 0.11}]}, "ground_state": {"method": "r²SCAN", "program": "our DFT code", "energy_above_hull_meV_per_atom": 0, "magnetic_order": "none"}, "notes_on_the_results": {"notes": ["Charges from +2 to −4 were calculated, in a supercell of 60 atoms whose images lie 11.9 Å apart. There, at one mean-value k-point, away from Γ, VASP relaxed 29 defect structures with PBEsol, and then, with r²SCAN, the best at each charge that the defect held. A relaxation stops, often at its first step in the second functional, once it is predicted to gain under 4 meV more in the first or 8 meV in the second, and that gain is counted. One that runs out of steps may have up to 50 meV left. The size correction (after Kumagai and Oba) uses a static permittivity of 22.", "VASP then ran HSE06 on six of the defect's structures and on the perfect cell, with the atoms held. Those are the states that were stable in r²SCAN or might become so, and the hybrid hasn't tested any other charge. The valence-band top is the perfect cell's highest level, moved by HSE06's own step from its k-point to the true top, and the gap of 1.2 eV is HSE06's by our DFT code. These values leave out spin–orbit coupling, which narrows the ground state's gap by 0.14 eV. The step from the perfect cell's highest filled level to the valence-band top is 0.19 eV, by two HSE06 runs in our DFT code on r²SCAN's structures: the perfect supercell at its one k-point, and the crystal's own cell on a k-mesh. Having only one k-point shifts that level, usually downwards through the exact exchange, and counting the step from it cancels that error.", "A carrier is widely spread in the hybrid. In so small a cell its exchange with itself and the size correction then make its level too deep, so that isn't settled. In our tests such acceptors came out 0.15 to 0.35 eV deeper than measured.", "As the Fermi level rises through the gap, the defect's charge goes from 0 to −1, then −2, then −3, then −4. (0/−1) isn't settled, and came out 0.29 eV above the valence-band top and 0.96 eV below the conduction-band bottom. (−1/−2) isn't settled, and came out 0.60 eV above the valence-band top and 0.64 eV below the conduction-band bottom. (−2/−3) lies 0.90 eV above the valence-band top and 0.35 eV below the conduction-band bottom. (−3/−4) lies 1.14 eV above the valence-band top and 0.11 eV below the conduction-band bottom. No positive state was found to be stable in the gap (though the crossing (+2/0) lies only 0.04 eV inside the valence band).", "Counting from the valence-band top, the study from r²SCAN's energies, in the same gap, has (0/−1) at 0.20 eV; (−1/−2) at 0.50 eV; (−2/−3) at 0.95 eV; (−3/−4) at 1.19 eV.", "At a charge of 0, it has 3 Zr at 2.06 to 2.30 Å and 1 Pt at 2.29 Å, where Bi had 4 Pt at 2.81 Å and 6 Zr at 3.18 to 3.24 Å (of which 3 Zr are now 3.88 to 4.42 Å away and 3 Pt are now 3.07 to 4.20 Å away), and lies 1.5 Å off the site, and one Zr atom has moved 1.0 Å towards the defect's site. At a charge of −1, with one unpaired electron and 70% of the atoms' spin on four Zr, one Pt and one N, it has 3 Zr at 2.04 to 2.28 Å and 1 Pt at 2.29 Å, where Bi had 4 Pt at 2.81 Å and 6 Zr at 3.18 to 3.24 Å (of which 3 Zr are now 3.90 to 4.46 Å away and 3 Pt are now 3.10 to 4.26 Å away), and lies 1.6 Å off the site, and one Zr atom has moved 1.0 Å towards the defect's site. At a charge of −2, it has 3 Zr at 2.00 to 2.28 Å and 1 Pt at 2.24 Å, where Bi had 4 Pt at 2.81 Å and 6 Zr at 3.18 to 3.24 Å (of which 3 Zr are now 3.89 to 4.54 Å away and 3 Pt are now 3.16 to 4.29 Å away), and lies 1.6 Å off the site, and one Zr atom has moved 1.1 Å towards the defect's site. At a charge of −3, with one unpaired electron and 58% of the atoms' spin on four Zr and one Pt, it has 3 Zr at 2.03 to 2.20 Å and 1 Pt at 2.24 Å, where Bi had 4 Pt at 2.81 Å and 6 Zr at 3.18 to 3.24 Å (of which 3 Zr are now 3.93 to 4.61 Å away and 3 Pt are now 3.20 to 4.37 Å away), and lies 1.7 Å off the site, and one Zr atom has moved 1.1 Å towards the defect's site. At a charge of −4, it has 3 Zr at 2.05 to 2.18 Å and 1 Pt at 2.24 Å, where Bi had 4 Pt at 2.81 Å and 6 Zr at 3.18 to 3.24 Å (of which 3 Zr are now 3.94 to 4.65 Å away and 3 Pt are now 3.23 to 4.41 Å away), and lies 1.8 Å off the site, and one Zr atom has moved 1.1 Å towards the defect's site.", "At a charge of 0 a carrier has a wide orbital, which in so small a cell gains up to 0.10 eV too much by exchange with itself, so it may be bound that much less.", "This method has missed carriers that trap themselves on low-spin Co in its oxides, so it may miss one on Pt here, and a level near a band edge may in truth be deeper. That near the conduction-band bottom, and at so high a charge, (−3/−4) may not lie in the gap at all, given the error of the correction for the cell's size.", "In r²SCAN another spin lay about as low at a charge of −4. The hybrid wasn't run with that spin, so such a charge may be more stable than it seems here.", "The charge −3 is stable by only 0.12 eV, which is within this method's error, so it may not be stable at all."]}, "run_times": {"this_property": ["Our DFT code, r²SCAN single point (12 atoms, 32 k-points): 12 s on 4 vCPUs (AMD EPYC).", "Our DFT code, HSE06 single point with band energies (12 atoms, 75 k-points, bands at 1 k-point): 83 s on 16 vCPUs (AMD EPYC).", "Our DFT code, r²SCAN single point with band energies (12 atoms, 75 k-points, bands at 4 k-points): 15 s on 4 vCPUs (AMD EPYC).", "Our DFT code, r²SCAN DFPT Γ-point phonons, permittivity and Born charges with their ground state (12 atoms, 5×5×5 k-mesh, further k-points of its own for the field's response): 84 s on 16 vCPUs (AMD EPYC).", "pydefect, finite-size charge corrections, 38 runs: 2 to 3 s each on 4 vCPUs (AMD EPYC), summing to 98 s.", "Our DFT code, HSE06 single point of the perfect supercell for the step to the valence-band top (60 atoms, 1 k-point): 23 s on 16 vCPUs (Intel Xeon).", "Our DFT code, HSE06 single point with band edges for the step to the valence-band top (12 atoms, 100 k-points): 56 s on 16 vCPUs (Intel Xeon).", "Its runs, timed or not, include those on the perfect crystal, and the semilocal search for the defect's structures."]}}